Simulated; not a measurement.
{"formula": "NaTlF2", "space_group": "P4/nmm", "property": "effective masses", "method": {"name": "r²SCAN+rVV10 without spin–orbit coupling or phonons, as the bare bands' conductivity masses, averaged over each edge's carriers at 300 K", "program": "The DFT code and BoltzTraP2 26.3.1", "known_error": "Without spin–orbit coupling, masses in compounds of Tl, Pb, Bi, Po or At can be far off, and in our tests on two lead chalcogenides were about four times the measured ones or more."}, "notes": ["A carrier's mass is the harmonic mean over directions.", "The distance to the next band is the least at one k-point, among the states within 0.1 eV of the edge.", "Spin–orbit coupling on its heavy atoms can change the masses markedly.", "Values are capped at 50 mₑ. A heavier mass is only rough, and the interpolation's noise can make it far too light.", "Coordinates of k are in the reciprocal axes of the conventional cell.", "The remaining notes are on the crystal's structure and ground state.", "Without spin–orbit coupling, the gap in r²SCAN+rVV10 of a halide of Tl or Pb is typically about 10% too narrow.", "With spin–orbit coupling a gap in r²SCAN+rVV10 is usually too narrow, so it needn't be nearer the real one than the gap without."], "structure": {"origin_choice": 2, "cell": {"a": 3.503, "c": 10.799}, "sites": [["Na", "2c", 0.25, 0.25, 0.0977], ["Tl", "2c", 0.25, 0.25, 0.6388], ["F", "2c", 0.25, 0.25, 0.295], ["F", "2c", 0.25, 0.25, 0.8911]], "relaxed_in": "r²SCAN+rVV10", "starting_structure": "a calculated one from the Alexandria database"}, "values": {"electron_mass_mₑ": 0.63, "electron_masses_by_direction_mₑ": {"in the ab plane": 0.62, "along c": 0.65}, "electron_density_of_states_mass_mₑ": 0.67, "effective_density_of_conduction_states_at_300_K_per_cm3": 1.4e+19, "conduction_bottom_at": "Γ", "distance_to_the_next_conduction_band_eV": 2.55, "hole_mass_mₑ": 1.1, "hole_masses_by_direction_mₑ": {"in the ab plane": 0.76, "along c": "over 50"}, "hole_density_of_states_mass_mₑ": 8.3, "effective_density_of_valence_states_at_300_K_per_cm3": 6e+20, "valence_top_at": "near k = (0.4, 0, 0)", "distance_to_the_next_valence_band_eV": 0.46}, "ground_state": {"method": "r²SCAN+rVV10", "program": "dft", "energy_above_hull_meV_per_atom": 62, "magnetic_order": "none"}, "notes_on_the_results": {"notes": ["Holes, whose edge lies at a point near k = (0.4, 0, 0): 0.76 mₑ in the ab plane and over 770 along c, with a harmonic mean of 1.14. Their density-of-states mass, with all bands and valleys, is 8.32 mₑ. At the edge's own wavevector, the next band lies 0.86 eV lower. Among the states within 0.1 eV of the edge, that vertical distance falls to about 0.46 eV.", "The remaining notes are on the crystal's structure and ground state.", "The crystal's relaxation began in space group Pmn2_1 with 8 atoms in the primitive cell, and ended within 0.03 Å of the higher symmetry of space group P4/nmm."]}, "run_times": {"this_property": ["r²SCAN+rVV10 single point with band energies, 3 runs (8 atoms, 80 k-points): from 10 s (bands at 1 k-point) to 20 s (bands at 109 k-points) on 4 vCPUs (Intel Xeon), summing to 45 s.", "r²SCAN+rVV10 single point with band energies, 4 runs (8 atoms, 80 k-points): from 9 s (bands at 254 k-points) to 17 s (bands at 320 k-points) on 16 vCPUs (Intel Xeon), summing to 48 s.", "BoltzTraP2, band interpolation and Boltzmann transport (8 atoms, 4 bands, 702 irreducible k-points): 28 s on 4 vCPUs (AMD EPYC).", "Together these used 18 vCPU-minutes."]}}